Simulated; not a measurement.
{"formula": "TiRhSb", "space_group": "F-43m", "property": "Bader charges", "method": {"name": "r²SCAN, with Bader's analysis of the density", "program": "our DFT code", "known_error": "In our tests on over 100 crystals, our DFT code's and VASP's mean charges of an element differed by 0.01 e in the median, and by about 0.3 e at most, in perchlorates, where our DFT code's match a calculation with all the electrons."}, "notes": ["A Bader charge is not an oxidation state: in a salt it's usually smaller, and in an alloy it also counts how the atoms share the space.", "Our own script averages the atoms' charges, and gives any maximum of the density on a bond between two like atoms of a non-metal or metalloid to those atoms.", "The values leave out spin–orbit coupling."], "caution": "The crystal's structure or ground state is in some doubt; see the notes after the results.", "values": {"mean_charges_e": {"Ti": 1.47, "Rh": -1.32, "Sb": -0.15}, "mean_basin_volumes_Å3": {"Ti": 11.1, "Rh": 21.6, "Sb": 24.2}}, "structure": {"cell": {"a": 6.105}, "sites": [["Ti", "4a", 0, 0, 0], ["Rh", "4c", 0.25, 0.25, 0.25], ["Sb", "4b", 0.5, 0.5, 0.5]], "relaxed_in": "r²SCAN", "starting_structure": "a calculated one from the Materials Cloud three-dimensional crystals database, as copied in the data set Massive Atomic Diversity"}, "ground_state": {"method": "r²SCAN", "program": "our DFT code", "energy_above_hull_meV_per_atom": 0, "magnetic_order": "none"}, "notes_on_the_results": {"notes": ["The remaining notes are on the crystal's structure and ground state.", "Without spin–orbit coupling, a narrow gap in r²SCAN of a compound of Sb, Te, Hg or Tl can be too wide as well as too narrow."]}, "run_times": {"this_property": ["Our DFT code, r²SCAN single point with Bader charges (3 atoms, 9×9×9 k-mesh): 3 s on 4 vCPUs (AMD EPYC)."]}}